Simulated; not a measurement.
{"material": "Fd-3m C(111) on Fm-3m TaN(100)", "what": "A dielectric film's permittivity, and the inverse capacitance of its ideal interface, calculated in r²SCAN+rVV10", "check_against_measurements": "The interface capacitance from this method failed its check against measurements, so it is only an ideal, abrupt interface's and shouldn't be taken for a real device's. On six measured capacitors it did worse than guessing, being about 60 m²/F too low for two of amorphous Al₂O₃, for which sapphire stood in, and from 7 too low to 9 too high for the others. The permittivities were far better than guessing, but also missed the bars that were set beforehand: the static one through a few crystals with soft modes, and the electronic one narrowly.", "cell": {"method": "Both lattices are from r²SCAN+rVV10 in VASP, and the electrode is strained to fit the film. This is the pair's smallest fit, whose faces needn't be those that would grow. The learned potential PET-MAD, with D3's dispersion, relaxed 32 placings and chose the endings and how the two lie. r²SCAN+rVV10 in our DFT code then relaxed the stack to 0.01 eV/Å, within any symmetry that it nearly had, and with the electrode's last 3 Å held where that potential left it. The DFT runs have no spin. It wasn't searched for unstable modes, and nothing tests whether the two would react.", "film": {"bulk_lattice_lengths_A": [3.559, 3.559, 3.559], "atoms": 115, "thickness_between_outer_atoms_A": 22.2, "plane_at_the_interface_before_relaxing": "5 C"}, "electrode": {"bulk_lattice_lengths_A": [4.389, 4.389, 4.389], "atoms": 30, "thickness_between_outer_atoms_A": 9.7, "plane_at_the_interface_before_relaxing": "3 Ta and 3 N", "strain_in_the_plane": "−0.7% and −4.4%"}, "shortest_distance_across": "2.25 Å, from the electrode's Ta to the film's C"}, "warnings": ["Hydrogen closes the film's outer face."], "with_frozen_ions": {"method": "r²SCAN+rVV10, with electrons and then holes drawn in by a charged sheet over the film. The ions are frozen.", "program": "our DFT code", "no_value": "The gate changed the filling of the film's own levels by more than our limit, which is 2% of the added carriers, with both electrons and holes. That says nothing of a real stack's leakage, since this functional's gaps are too narrow and the levels may belong to the film's cut faces."}, "bulk_crystal": {"method": "The dielectric response of the film's bulk crystal in r²SCAN+rVV10, along the film's normal, at 0 K and in a fixed cell", "program": "our DFT code", "known_error": "Against measurements, the electronic value was 5% too high on average (41 crystals). The static one was a median of 5% off (43), but up to 60% too high where a mode is soft, and over three times too high in rutile.", "pressure_at_this_lattice_GPa": -0.5, "static_permittivity": 5.79, "electronic_permittivity": 5.79}, "structure": {"about": "As relaxed above. The first 115 atoms are the film's.", "cell_in_the_plane_A": [[0.0, 4.359], [-6.291, -2.179]], "symbols": "C C C C C C C C C C C C C C C C C C C C C C H C C C C C C C C C C C C C C C C C C C C C C H C C C C C C C C C C C C C C C C C C C C C C H C C C C C C C C C C C C C C C C C C C C C C H C C C C C C C C C C C C C C C C C C C C C C H Ta N Ta N Ta N Ta N Ta N Ta N Ta N Ta N Ta N Ta N Ta N Ta N Ta N Ta N Ta N", "positions_A": "-5.03 -0.08 38.62; -3.77 0.65 38.14; -3.77 0.65 36.59; -5.03 1.37 36.08; -5.03 1.37 34.53; -5.03 -0.08 34.02; -5.03 -0.08 32.48; -3.77 0.65 31.97; -3.77 0.65 30.43; -5.03 1.37 29.91; -5.03 1.37 28.37; -5.03 -0.08 27.86; -5.03 -0.08 26.32; -3.77 0.65 25.81; -3.77 0.65 24.27; -5.03 1.37 23.75; -5.03 1.37 22.21; -5.03 -0.08 21.69; -5.03 -0.08 20.15; -3.77 0.65 19.65; -3.76 0.66 18.09; -5.04 1.35 17.58; -5.03 -0.08 39.73; -2.52 -0.08 38.62; -1.26 0.64 38.14; -1.26 0.65 36.59; -2.52 1.37 36.08; -2.52 1.37 34.53; -2.52 -0.08 34.02; -2.52 -0.08 32.48; -1.26 0.65 31.97; -1.26 0.65 30.43; -2.52 1.37 29.91; -2.52 1.37 28.37; -2.52 -0.08 27.86; -2.52 -0.08 26.32; -1.26 0.65 25.81; -1.26 0.65 24.27; -2.52 1.37 23.75; -2.52 1.37 22.21; -2.52 -0.08 21.70; -2.52 -0.08 20.17; -1.26 0.65 19.65; -1.27 0.66 18.09; -2.51 1.42 17.61; -2.52 -0.08 39.73; -3.77 2.10 38.62; -2.52 2.82 38.14; -2.52 2.82 36.59; -3.77 -0.81 36.08; -3.77 -0.81 34.53; -3.77 2.10 34.02; -3.77 2.10 32.48; -2.52 2.82 31.97; -2.52 2.82 30.43; -3.77 -0.81 29.91; -3.77 -0.81 28.37; -3.77 2.10 27.86; -3.77 2.10 26.32; -2.52 2.82 25.81; -2.52 2.83 24.27; -3.77 -0.81 23.75; -3.77 -0.81 22.21; -3.77 2.10 21.70; -3.77 2.10 20.16; -2.52 2.84 19.66; -2.52 2.84 18.12; -3.77 -0.80 17.57; -3.77 2.10 39.73; -6.29 -2.26 38.62; -5.03 -1.53 38.14; -5.03 -1.53 36.59; -6.29 -0.81 36.08; 0.00 1.37 34.53; 0.00 -0.08 34.02; 0.00 -0.08 32.48; -5.03 -1.53 31.97; -5.03 -1.53 30.43; 0.00 1.37 29.91; 0.00 1.37 28.37; 0.00 -0.08 27.86; 0.00 -0.08 26.32; -5.03 -1.53 25.81; -5.03 -1.53 24.26; -6.29 -0.81 23.75; -6.29 -0.81 22.21; 0.00 -0.08 21.69; -6.29 2.09 20.15; -5.03 -1.54 19.63; -5.02 -1.55 18.06; -6.28 -0.83 17.59; -6.29 -2.26 39.73; -1.26 2.10 38.62; -6.29 0.65 38.14; -6.29 0.65 36.59; -1.26 3.55 36.08; -1.26 3.55 34.53; -1.26 2.10 34.02; -1.26 2.10 32.48; -6.29 0.65 31.97; -6.29 0.65 30.43; -1.26 3.55 29.91; -1.26 3.55 28.37; -1.26 2.10 27.86; -1.26 2.10 26.32; 0.00 2.82 25.81; 0.00 2.82 24.26; -1.26 3.55 23.75; -1.26 3.55 22.21; -1.26 2.10 21.70; -1.26 2.10 20.16; 0.00 2.82 19.63; -0.01 2.81 18.06; -1.26 3.56 17.57; -1.26 2.10 39.73; -0.40 0.48 6.37; -0.40 2.66 6.00; -0.40 2.67 8.30; -0.40 0.49 8.56; -0.40 0.52 10.94; -0.41 2.69 10.50; -0.41 2.58 12.94; -0.40 0.40 13.28; -0.45 0.41 15.59; -0.37 2.56 15.09; -4.60 0.48 6.37; -4.60 2.66 6.00; -4.60 2.67 8.30; -4.60 0.49 8.56; -4.60 0.52 10.94; -4.59 2.69 10.50; -4.59 2.58 12.94; -4.60 0.40 13.28; -4.55 0.41 15.59; -4.63 2.56 15.09; -2.50 2.66 6.37; -2.50 0.48 6.00; -2.50 0.49 8.30; -2.50 2.67 8.56; -2.50 2.70 10.94; -2.50 0.51 10.49; -2.50 0.40 12.92; -2.50 2.58 13.32; -2.50 2.62 15.69; -2.50 0.44 15.06"}, "run_times": ["structure search with the learned potential PET-MAD and D3 (145 atoms): 424 s on 16 vCPUs (Intel Xeon).", "r²SCAN+rVV10 relaxation of the stack in our DFT code (145 atoms): 664 s on 16 vCPUs (AMD EPYC).", "r²SCAN+rVV10 gating of the stack with frozen ions in our DFT code, 2 runs (145 atoms): 426 to 572 s each on 16 vCPUs (AMD EPYC).", "r²SCAN+rVV10 dielectric response of the bulk crystal in our DFT code (2 atoms): 11 s on 16 vCPUs (AMD EPYC)."]}